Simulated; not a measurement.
{"formula": "LaRhZn4", "space_group": "F-43m", "property": "orbital make-up of the electronic states", "method": {"name": "r²SCAN, with Löwdin's projections of the states", "program": "our DFT code", "known_error": "In our tests on 61 crystals, our DFT code and VASP agreed within 0.05 eV on a centre and 1 point on a share nine times in ten, but another choice of orbitals often changes a share by 10 to 60% of itself, and typically moves a centre by 0.1 eV, or by 0.3 for an early metal's d and 0.7 for a metal's p."}, "notes": ["Our DFT code projects the states on free atoms' orbitals, made orthogonal by Löwdin's method, and our own script averages over energy, so counts and shares are approximate.", "A shell's centre is the mean energy of the middle 80% of its filled states, over all its element's atoms, and its marks are the means around their 10% and 90% points. Its count includes its share of the bonds, so a formally empty shell has one too.", "In our tests against measurement (in arXiv:1505.05245 and arXiv:2007.11150), r²SCAN put the d states of Zn and Cd 1.6 to 3.2 eV too high.", "Energies are from the valence-band top, and states are counted down to −12 eV, or −17 for La 5d and Zn 3d. A shell may have gaps between its marks, so its centre is a mean and needn't be a level. Weight in a distant band can pull a mark far out, and the centre too.", "The shares of the highest filled and the lowest empty state are means over any states that are degenerate with them. Those within 0.3 eV can differ, since a flatter band nearby can outweigh that state.", "The d shell of La is wide enough to take in part of the neighbours' states, so its weight in the filled states can be too high.", "The f shell of La is empty in the free atom, so its count is mixed in from other states, and its weight in the filled states depends much on the projection.", "r²SCAN puts the empty f levels of La too low, so their share of the lowest empty states can be too high.", "The remaining notes are on the crystal's structure and ground state.", "In an intermetallic compound, boride, carbide or silicide of a transition metal, the gap in r²SCAN can be too wide as well as too narrow."], "caution": "Some of these results are doubtful; see the notes after them.", "structure": {"cell": {"a": 7.385}, "sites": [["La", "4a", 0, 0, 0], ["Rh", "4c", 0.25, 0.25, 0.25], ["Zn", "16e", 0.6226, 0.6226, 0.6226]], "relaxed_in": "r²SCAN", "starting_structure": "a calculated one from the Alexandria database"}, "values": {"filled_shells": {"La 5d": {"electrons_per_atom": 3.1, "centre_eV": -2.89, "lower_mark_eV": -7.0, "upper_mark_eV": -1.1}, "La 4f": {"electrons_per_atom": 0.2, "centre_eV": -2.09, "lower_mark_eV": -5.9, "upper_mark_eV": -0.7}, "Rh 4d": {"electrons_per_atom": 8.5, "centre_eV": -2.15, "lower_mark_eV": -3.3, "upper_mark_eV": -1.3}, "Zn 3d": {"electrons_per_atom": 9.9, "centre_eV": -7.91, "lower_mark_eV": -8.5, "upper_mark_eV": -7.4}}, "shares_within_0.3_eV_of_the_valence_band_top_percent": {"La 5d": 30, "Rh 4d": 13, "La 4f": 5, "Zn 3d": 1, "the rest": 51}, "shares_within_0.3_eV_of_the_conduction_band_bottom_percent": {"Rh 4d": 36, "La 5d": 23, "La 4f": 4, "Zn 3d": 2, "the rest": 35}, "shares_of_the_highest_filled_state_percent": {"La 5d": 32, "Rh 4d": 7, "La 4f": 7, "Zn 3d": 1, "the rest": 53}, "shares_of_the_lowest_empty_state_percent": {"Rh 4d": 45, "La 5d": 21, "La 4f": 3, "Zn 3d": 2, "the rest": 29}}, "ground_state": {"method": "r²SCAN", "program": "our DFT code", "energy_above_hull_meV_per_atom": 107, "magnetic_order": "none"}, "notes_on_the_results": {"notes": ["The rest of the states lies in shells that aren't named, such as most elements' outer s, or in no orbital, as between the atoms. At the valence-band top it is so large that the named shells are a poor description. Most metals' empty p shells aren't projected on, so their neighbours' counts and shares take in part of that weight."]}, "run_times": {"this_property": ["Our DFT code, r²SCAN single point with density of states (6 atoms, 7×7×7 k-mesh, 13×13×13 k-mesh for the density of states): 29 s on 4 vCPUs (Intel Xeon)."]}}